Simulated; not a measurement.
{"formula": "LaPd2P2", "space_group": "P4/nmm", "property": "Bader charges", "method": {"name": "r²SCAN, with Bader's analysis of the density", "program": "our DFT code", "known_error": "In our tests on over 100 crystals, our DFT code's and VASP's mean charges of an element differed by 0.01 e in the median, and by about 0.3 e at most, in perchlorates, where our DFT code's match a calculation with all the electrons."}, "notes": ["Sites are numbered by element in the order of the structure's list, and are given only where an element's atoms differ by 0.05 e or more.", "A Bader charge is not an oxidation state: in a salt it's usually smaller, and in an alloy it also counts how the atoms share the space.", "Our own script averages the atoms' charges, and gives any maximum of the density on a bond between two like atoms of a non-metal or metalloid to those atoms.", "Electrons between the atoms, as in an electride, count as an atom's unless the density has a maximum there."], "values": {"mean_charges_e": {"La": 1.65, "Pd": -0.32, "P": -0.51}, "charges_of_unlike_sites_e": {"Pd1": -0.29, "Pd2": -0.35, "P1": -0.41, "P2": -0.6}, "mean_basin_volumes_Å3": {"La": 20.5, "Pd": 17.4, "P": 17.5}}, "structure": {"origin_choice": 2, "cell": {"a": 4.343, "c": 9.556}, "sites": [["La", "2c", 0.25, 0.25, 0.2541], ["Pd", "2a", 0.75, 0.25, 0], ["Pd", "2c", 0.25, 0.25, 0.6126], ["P", "2b", 0.75, 0.25, 0.5], ["P", "2c", 0.25, 0.25, 0.8674]], "relaxed_in": "r²SCAN", "starting_structure": "a calculated one from the Alexandria database"}, "ground_state": {"method": "r²SCAN", "program": "our DFT code", "energy_above_hull_meV_per_atom": 33, "magnetic_order": "none"}, "notes_on_the_results": {"notes": ["The remaining notes are on the crystal's structure and ground state.", "Another structure of this formula, one from the Materials Project in space group I4/mmm, lies 16 meV per atom below the crystal."]}, "run_times": {"this_property": ["Our DFT code, r²SCAN single point with Bader charges (10 atoms, 486 k-points): 28 s on 4 vCPUs (AMD EPYC)."]}}